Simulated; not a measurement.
{"formula": "Fe2PoBr8", "space_group": "C2/m", "property": "band gap", "method": {"name": "HSE06, without phonons or spin–orbit coupling, but for the values that name the coupling", "program": "dft", "known_error": "In our tests on 44 magnetic insulators of 3d metals, HSE06 missed the measured gap, mostly an edge of absorption, by 0.7 eV on average, and was usually too wide."}, "notes": ["Whether the gap is direct is judged in the zone of the magnetic cell, which is twice as large as the crystal's primitive cell and folds its bands.", "That is with the moments along c, and is only an estimate, since a magnet's band edges may be other states in the two methods.", "The remaining notes are on the crystal's structure and ground state.", "Nearly all the compounds of Po from which the hull is built are copies of like elements' compounds, so a missing competing phase is likelier than usual.", "r²SCAN+U+rVV10 can choose the wrong magnetic order, or give one to a crystal that really has none."], "caution": "The crystal's structure or ground state is in some doubt; see the notes after the results.", "structure": {"cell": {"a": 13.911, "b": 7.688, "c": 6.55, "beta": 90.46}, "sites": [["Fe", "4i", 0.1801, 0, 0.5851], ["Po", "2a", 0, 0, 0], ["Br", "4i", 0.1775, 0, 0.2069], ["Br", "4i", 0.3388, 0, 0.7046], ["Br", "8j", 0.0794, 0.244, 0.7367]], "relaxed_in": "r²SCAN+U+rVV10 (U = 2.5 eV on Fe)", "starting_structure": "a guess, made by putting other elements into another crystal's structure, with its cell estimated from like compounds, by learned potentials and a fit to DFT's volumes"}, "values": {"band_gap_eV": 2.14, "gap_type": "indirect", "least_direct_gap_eV": 2.28, "band_gap_with_spin_orbit_eV": 1.4, "sizes_of_the_largest_moments_within_atomic_spheres_μB": {"Fe": 3.49}}, "ground_state": {"method": "r²SCAN+U+rVV10", "program": "dft", "energy_above_hull_meV_per_atom": 100, "band_gap_eV": 1.79, "band_gap_with_spin_orbit_eV": 1.05, "magnetic_order": "antiferromagnetic"}, "notes_on_the_results": {"notes": ["The gap with spin–orbit coupling is HSE06's, less the 0.74 eV that the coupling takes from the gap in r²SCAN+U+rVV10 on this structure.", "The remaining notes are on the crystal's structure and ground state.", "The crystal's relaxation moved far from the starting structure."]}, "run_times": {"this_property": ["HSE06 single point with band energies, 2 runs (22 atoms, 16 k-points, bands at 5 k-points, spin-polarised): 2.2 to 2.7 min each on 32 vCPUs (Intel Xeon).", "PBEsol+U single point, 2 runs (22 atoms, 9 k-points, spin-polarised): 58 to 59 s each on 4 vCPUs (Intel Xeon).", "PBEsol+U search for the lowest filling of the orbitals (22 atoms, 9 k-points, spin-polarised, light settings): 1.7 min on 4 vCPUs (Intel Xeon).", "Together these used 2.9 vCPU-hours."]}}